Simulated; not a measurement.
{"material": "amorphous Ge₄₇Sb₁₇Se₂₁Te₁₅", "family": "selector and phase-change alloys", "design": {"base": "Ge", "second": "Sb", "second_percent": 17, "third": "Se", "third_percent": 21, "fourth": "Te", "fourth_percent": 15}, "nominal_atomic_percent": {"Ge": 47.0, "Sb": 17.0, "Se": 21.0, "Te": 15.0}, "method": "One cell of this glass, which learned potentials quenched from the melt and DFT then relaxed. One cell's values scatter about the glass's. The melts were cooled under a load, which was chosen to bring six trial glasses near their measured densities. So fast a quench leaves more disorder than a real glass has, and the composition may really crystallise or unmix. VASP then calculated the cells in r²SCAN+rVV10 at one k-point, without spin. A cell counts as relaxed if no force is over 0.15 eV/Å. A learned potential proposes how the ions follow a strain or a field, and directions in which it slides are pinned. That can leave one cell's modulus a fifth too high. The moduli are Voigt's averages, an upper bound. Neighbours are counted within 0.4 Å of the sum of their covalent radii but not across four-membered rings, and their means are over the atoms. The mean bond length averages each kind of bond's median. The formation energy is from the elements' crystals and molecules, whose runs had their own cutoff and k-meshes, with no correction. The electrons' responses are plain r²SCAN's. The spectrum is of independent electrons on a finer mesh, with the empty bands raised by HSE06's shift. Tauc's line is fitted where α is 100,000 to 400,000 per cm. The index is at 1550 nm, from that spectrum alone. The index leaves out the defects' absorption, below the Tauc gap or under 0.25 eV in r²SCAN. A nearly gapless cell's index can be a fifth from the others'.", "check_against_measurements": {"summary": "Against measurements on chalcogenide films and glasses, this method's mean error, and its root-mean-square error in a change, were: density 3% low and 4% (32 cases, and 1 with no value); Young's modulus 14% low and 20% (32 cases); index 7% high and 11% (18 cases); dielectric constant κ 4% high and 24% (8 cases, and 2 with no value); Tauc gap 22% low and 29% (27 cases). Over amorphous materials of all sorts, they were 1% high and 2% for 50 bond lengths, and 1% high and 13% for 53 coordination numbers. Between like materials the Tauc gap did no better than predicting no change. There were too few cases to judge dielectric constant κ. No formation energy or thermal conductivity was compared.", "properties": {"density": {"bar": "met", "least_change_taken_as_resolved": "10%"}, "Young's modulus": {"bar": "missed, with an error in a change of 20%, against a bar of 13% and 44% for predicting no change", "least_change_taken_as_resolved": "22%"}, "refractive index": {"bar": "missed, with an error in a change of 11%, against a bar of 3.5% and 22% for predicting no change", "least_change_taken_as_resolved": "13%"}, "mean bond length": {"bar": "missed, with an error in a change of 2.7% among films, against a bar of 2% and 22% for predicting no change", "least_change_taken_as_resolved": "4%"}, "mean coordination number": {"bar": "missed, with an error in a change of 13% (15% among films), against a bar of 10% and 69% for predicting no change", "least_change_taken_as_resolved": "17%"}}, "failed": {"Tauc gap, between like materials": "an error in a change of 29%, against a bar of 9% and 24% for predicting no change"}}, "atoms_in_the_cell": {"Ge": 46, "Sb": 16, "Se": 21, "Te": 15}, "density_g_per_cm3": 5.217, "youngs_modulus_gpa": 35.455, "mean_coordination": 3.143, "mean_bond_length_angstrom": 2.579, "formation_energy_ev_per_atom": 0.007, "static_dielectric_constant": 22.454, "refractive_index": 4.607, "tauc_gap_ev": 0.417, "bulk_modulus_gpa": 25.798, "shear_modulus_gpa": 13.948, "electronic_dielectric_constant": 16.217, "hse06_gap_between_levels_at_gamma_ev": 0.712, "failures": [], "structure_from_the_learned_potential": {"cubic_cell_side_angstrom": 14.087, "positions_angstrom": {"Ge": [[9.851, 11.434, 7.823], [13.524, 7.812, 4.852], [0.172, 11.753, 8.775], [9.79, 12.764, 9.861], [6.187, 10.2, 8.994], [11.528, 0.432, 9.555], [10.485, 10.937, 3.978], [4.773, 3.189, 10.209], [7.504, 1.212, 11.823], [9.052, 2.901, 12.709], [12.31, 6.101, 9.839], [6.319, 8.403, 1.766], [3.122, 5.609, 4.242], [6.871, 0.423, 7.64], [7.523, 13.672, 9.918], [12.869, 9.889, 9.457], [0.484, 1.422, 0.834], [13.566, 12.4, 6.54], [8.592, 12.094, 2.712], [6.474, 2.647, 8.483], [3.004, 8.081, 3.564], [2.081, 5.751, 11.82], [12.82, 11.754, 0.555], [9.651, 8.723, 10.41], [11.117, 12.309, 5.968], [10.772, 0.622, 5.664], [10.831, 9.256, 8.295], [2.48, 11.198, 9.594], [9.334, 13.861, 1.07], [1.461, 4.116, 8.279], [11.186, 2.584, 2.324], [6.401, 13.44, 3.284], [12.75, 10.897, 2.934], [4.207, 5.585, 10.527], [1.75, 4.604, 13.99], [1.007, 7.974, 11.558], [11.37, 7.808, 6.312], [0.485, 11.203, 4.668], [11.642, 5.59, 7.457], [13.33, 3.937, 6.461], [2.561, 11.836, 1.727], [12.553, 2.843, 0.237], [12.152, 1.772, 7.419], [9.246, 4.815, 7.378], [7.338, 8.137, 9.782], [8.595, 3.763, 5.198]], "Sb": [[9.407, 8.474, 4.537], [7.66, 6.028, 1.482], [7.667, 10.485, 0.77], [2.001, 9.181, 1.286], [5.057, 11.83, 5.059], [9.91, 10.986, 11.882], [5.931, 11.844, 11.094], [3.805, 2.358, 5.717], [10.626, 6.734, 11.928], [12.804, 10.734, 11.985], [8.39, 5.03, 11.146], [3.919, 1.995, 1.484], [6.226, 6.866, 11.864], [8.708, 2.369, 1.35], [10.307, 6.959, 2.231], [8.178, 1.031, 5.258]], "Se": [[2.209, 10.021, 11.696], [7.669, 13.474, 13.379], [11.705, 0.516, 3.448], [13.161, 8.545, 2.596], [0.884, 13.056, 0.319], [11.491, 13.69, 14.036], [1.967, 2.326, 13.197], [13.575, 13.421, 10.385], [13.225, 8.283, 12.972], [1.716, 1.818, 2.838], [1.519, 9.08, 5.434], [3.664, 13.01, 10.55], [13.669, 4.985, 0.736], [5.288, 8.832, 3.924], [2.33, 12.58, 4.024], [5.628, 3.944, 6.696], [5.261, 2.039, 12.245], [0.017, 7.825, 9.282], [8.888, 2.891, 8.78], [2.845, 2.226, 9.122], [5.374, 1.906, 3.677]], "Te": [[0.42, 5.428, 4.253], [4.825, 12.865, 0.998], [7.454, 10.889, 6.755], [4.383, 13.856, 6.981], [7.482, 6.76, 7.572], [4.418, 8.673, 14.042], [10.096, 9.124, 0.433], [0.122, 4.344, 10.66], [3.769, 5.007, 1.578], [6.867, 5.393, 4.07], [3.863, 9.763, 7.934], [11.371, 2.291, 11.513], [11.051, 4.298, 4.313], [0.332, 0.735, 6.523], [3.087, 6.222, 8.256]]}}, "structure_relaxed_by_dft": {"cubic_cell_side_angstrom": 14.129, "positions_angstrom": {"Ge": [[9.842, 11.337, 7.855], [13.552, 7.686, 4.801], [0.146, 11.747, 8.662], [9.844, 12.688, 9.892], [6.182, 10.192, 9.135], [11.563, 0.354, 9.528], [10.515, 10.829, 3.988], [4.973, 3.164, 10.34], [7.652, 1.199, 11.94], [9.258, 2.946, 12.825], [12.38, 6.088, 9.806], [6.103, 8.604, 1.815], [3.222, 5.747, 4.104], [6.862, 0.09, 7.828], [7.538, 13.561, 10.142], [12.909, 9.851, 9.378], [0.466, 1.396, 1.066], [13.514, 12.406, 6.462], [8.697, 11.924, 2.568], [6.59, 2.446, 8.612], [2.923, 8.227, 3.513], [2.047, 5.676, 11.797], [12.979, 11.711, 0.545], [9.768, 8.658, 10.445], [11.067, 12.234, 5.968], [10.718, 0.467, 5.647], [10.863, 9.168, 8.258], [2.493, 11.258, 9.431], [9.389, 13.84, 1.083], [1.676, 4.259, 8.132], [11.134, 2.603, 2.462], [7.071, 0.963, 3.45], [12.746, 10.805, 2.906], [4.362, 5.546, 10.799], [1.485, 4.618, 13.967], [1.069, 7.924, 11.406], [11.392, 7.675, 6.285], [0.408, 11.19, 4.614], [11.558, 5.504, 7.528], [13.0, 3.815, 6.381], [2.551, 11.846, 1.858], [12.501, 2.678, 0.326], [12.108, 1.602, 7.371], [9.165, 4.861, 7.389], [7.374, 8.162, 10.016], [8.545, 4.062, 5.052]], "Sb": [[9.358, 8.442, 4.648], [7.189, 6.096, 1.774], [7.704, 10.388, 0.594], [1.866, 9.288, 1.264], [6.247, 12.587, 3.584], [10.151, 10.927, 11.893], [5.786, 11.811, 11.273], [3.742, 2.251, 6.328], [10.642, 6.551, 11.901], [13.028, 10.701, 11.907], [8.328, 4.931, 11.158], [3.927, 2.212, 1.549], [6.393, 6.842, 12.169], [8.59, 2.244, 1.539], [9.949, 6.861, 2.258], [8.243, 1.332, 5.809]], "Se": [[2.306, 9.971, 11.491], [7.732, 13.46, 13.471], [11.663, 0.467, 3.455], [13.047, 8.422, 2.559], [0.97, 13.116, 0.38], [11.518, 13.624, 14.088], [1.824, 2.318, 13.343], [13.666, 13.448, 10.292], [13.349, 8.23, 12.859], [1.808, 1.934, 2.996], [1.414, 9.06, 5.415], [3.653, 13.075, 10.48], [13.484, 4.951, 0.762], [5.061, 9.36, 3.849], [2.319, 12.484, 4.124], [5.744, 3.808, 6.855], [5.305, 1.799, 12.275], [0.046, 7.782, 9.158], [8.964, 2.919, 8.853], [2.99, 2.322, 9.125], [5.286, 2.581, 3.786]], "Te": [[0.577, 5.372, 4.351], [4.827, 12.803, 1.056], [7.415, 11.052, 6.952], [4.532, 13.731, 6.742], [7.301, 6.677, 7.873], [4.27, 8.807, 14.048], [10.011, 8.846, 0.293], [0.155, 4.288, 10.486], [3.622, 5.173, 1.348], [6.9, 6.194, 4.567], [3.977, 9.93, 7.76], [11.483, 2.185, 11.456], [11.209, 4.5, 4.331], [0.274, 0.696, 6.393], [3.374, 6.3, 8.507]]}}, "run_times": ["melt and quench on a learned NEP in LAMMPS, and an anneal on PET-MAD-S 1.6, 6 runs (98 to 102 atoms): 1,085 to 1,754 s each on 4 vCPUs (AMD EPYC).", "r²SCAN+rVV10 relaxation in VASP, 6 runs (98 to 102 atoms): 403 to 2,577 s each on 16 vCPUs (AMD EPYC, Intel Xeon).", "r²SCAN response to a field in VASP, 3 runs (98 to 102 atoms): 2,176 to 3,137 s each on 16 vCPUs (AMD EPYC).", "r²SCAN+rVV10 force constants in VASP, 3 runs (98 to 102 atoms): 352 to 769 s each on 16 vCPUs (AMD EPYC, Intel Xeon).", "r²SCAN+rVV10 elastic constants in VASP, 6 runs (98 to 102 atoms): 902 to 2,000 s each on 16 vCPUs (AMD EPYC).", "HSE06 levels in VASP, 4 runs (98 to 102 atoms): 96 to 229 s each on 16 vCPUs (AMD EPYC, Intel Xeon).", "r²SCAN optical spectrum in VASP, 4 runs (98 to 102 atoms): 369 to 605 s each on 16 vCPUs (AMD EPYC).", "r²SCAN response to a field in VASP, with no result: 154 s on 16 vCPUs (AMD EPYC)."]}